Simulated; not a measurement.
{"formula": "Mg7Pd2Zn", "space_group": "P3m1", "property": "electric field gradients and quadrupole couplings", "method": {"name": "r²SCAN", "program": "our DFT code", "known_error": "In our tests on 74 crystals, 83 quadrupole couplings of various elements lay typically 10% from the measured ones, and within 25% four times in five, though small ones can be far off."}, "notes": ["The gradients are for atoms at rest. Vzz is the tensor's principal value of largest size. A coupling is the size of eQVzz/h, for the isotope's tabulated quadrupole moment Q (Stone, IAEA, INDC(NDS)-0833, 2021). A site's number counts its element's sites in the structure's order."], "caution": "Some of these results are doubtful; see the notes after them.", "values": {"sites": {"Mg1": {"Vzz_1e21_V_per_m2": -1.1, "asymmetry": 0.0, "isotope": "25Mg", "quadrupole_coupling_size_MHz": 5.27, "highest_NQR_line_MHz": 1.58}, "Mg2": {"Vzz_1e21_V_per_m2": -0.1, "asymmetry": 0.0, "isotope": "25Mg", "quadrupole_coupling_size_MHz": 0.495, "highest_NQR_line_MHz": 0.148}, "Mg3": {"Vzz_1e21_V_per_m2": -1.25, "asymmetry": 0.0, "isotope": "25Mg", "quadrupole_coupling_size_MHz": 6.0, "highest_NQR_line_MHz": 1.8}, "Mg4": {"Vzz_1e21_V_per_m2": 0.87, "asymmetry": 0.0, "isotope": "25Mg", "quadrupole_coupling_size_MHz": 4.18, "highest_NQR_line_MHz": 1.26}, "Mg5": {"Vzz_1e21_V_per_m2": 0.13, "asymmetry": 0.0, "isotope": "25Mg", "quadrupole_coupling_size_MHz": 0.616, "highest_NQR_line_MHz": 0.185}, "Mg6": {"Vzz_1e21_V_per_m2": 2.17, "asymmetry": 0.0, "isotope": "25Mg", "quadrupole_coupling_size_MHz": 10.5, "highest_NQR_line_MHz": 3.14}, "Mg7": {"Vzz_1e21_V_per_m2": 0.72, "asymmetry": 0.0, "isotope": "25Mg", "quadrupole_coupling_size_MHz": 3.45, "highest_NQR_line_MHz": 1.04}, "Pd1": {"Vzz_1e21_V_per_m2": -1.0, "asymmetry": 0.0, "isotope": "105Pd", "quadrupole_coupling_size_MHz": 15.9, "highest_NQR_line_MHz": 4.77}, "Pd2": {"Vzz_1e21_V_per_m2": null}, "Zn": {"Vzz_1e21_V_per_m2": 3.16, "asymmetry": 0.0, "Vzz_axis": "along c (towards a neighbouring Mg)", "isotope": "67Zn", "quadrupole_coupling_size_MHz": 9.32, "highest_NQR_line_MHz": 2.79}}}, "structure": {"cell": {"a": 4.571, "c": 11.072}, "sites": [["Mg", "1a", 0, 0, 0], ["Mg", "1a", 0, 0, 0.2598], ["Mg", "1a", 0, 0, 0.5307], ["Mg", "1b", "1/3", "2/3", 0.3702], ["Mg", "1b", "1/3", "2/3", 0.852], ["Mg", "1c", "2/3", "1/3", 0.1411], ["Mg", "1c", "2/3", "1/3", 0.6941], ["Pd", "1a", 0, 0, 0.766], ["Pd", "1b", "1/3", "2/3", 0.1152], ["Zn", "1c", "2/3", "1/3", 0.4214]], "relaxed_in": "r²SCAN", "starting_structure": "a calculated one from the Alexandria database"}, "ground_state": {"method": "r²SCAN", "program": "our DFT code", "energy_above_hull_meV_per_atom": 105, "magnetic_order": "none"}, "notes_on_the_results": {"notes": ["In 10²¹ V/m², Vzz comes out as +0.13 (asymmetry 0.00) at Pd2. That isn't given as a value, since it changes much with the k-points.", "The gradient at Pd1 is what is left of large parts that cancel. In our repeats of gradients over 0.3 × 10²¹ V/m² that passed our other checks, our DFT code's and VASP's sizes differed by over a quarter at 3 of 36 sites of Pd and 12 of 55 of Pt.", "At Mg1, Mg2, Mg3, Mg4, Mg5, Mg6, Mg7 and Pd1, a coarser mesh of k-points may change the gradient by up to a quarter, or by 0.04 × 10²¹ V/m² where it is small."]}, "run_times": {"this_property": ["Our DFT code, r²SCAN single point with electric field gradients, 2 runs (10 atoms): 12 s (1,125 k-points) and 14 s (1,944 k-points) on 16 vCPUs (AMD EPYC)."]}}